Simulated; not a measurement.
{"material": "amorphous In₉₂Mg₈ oxide", "nominal_atomic_percent": {"In": 37.4, "Mg": 3.25, "O": 59.35}, "how_its_cells_were_made": "The learned potential PET-MAD-S 1.6 cooled 6 melts of about 102 atoms (starting temperature 3000 to 3400 K) at 67 to 620 K/ps, with its pressure corrected to DFT's, to 45% of their starting temperature, and then to 300 K in a few ps. VASP, in r²SCAN+rVV10 without spin, then relaxed each glass's atoms and volume at 0 K. Springs kept the hot anions from pairing. So fast a quench leaves more disorder than a real glass has, and the composition may really crystallise or unmix.", "cell": "Number 4 of 6. One cell's values scatter about the glass's.", "atoms_in_the_cell": {"In": 38, "Mg": 3, "O": 60}, "structure": {"method": "A learned potential's quench, last relaxed in r²SCAN+rVV10 by our DFT code.", "cubic_cell_side_angstrom": 11.037, "positions_angstrom": {"In": [[8.21, 10.01, 2.38], [5.85, 1.08, 4.63], [5.65, 9.55, 10.86], [1.53, 0.3, 6.5], [10.44, 1.19, 9.31], [1.04, 8.74, 4.02], [6.93, 9.15, 5.52], [10.88, 3.59, 6.32], [1.85, 3.09, 0.66], [0.13, 8.91, 9.37], [8.28, 1.16, 0.15], [8.55, 7.12, 0.16], [10.45, 4.61, 3.06], [7.78, 9.57, 8.59], [9.99, 9.77, 6.34], [7.92, 1.65, 7.34], [7.22, 4.2, 4.41], [2.95, 8.89, 0.73], [4.2, 9.42, 3.86], [2.03, 3.65, 8.6], [4.49, 9.07, 7.8], [5.25, 3.49, 9.95], [1.63, 6.8, 7.04], [9.34, 7.27, 3.31], [7.72, 4.25, 1.26], [0.13, 10.58, 1.31], [0.84, 5.98, 10.77], [2.37, 0.8, 3.19], [4.44, 3.98, 2.68], [4.36, 6.58, 5.12], [9.3, 6.66, 6.5], [5.28, 1.3, 1.43], [4.89, 1.15, 7.75], [6.27, 5.88, 7.7], [9.35, 1.56, 4.0], [9.18, 4.25, 9.23], [2.69, 0.47, 9.83], [3.09, 3.48, 5.49]], "Mg": [[2.09, 6.23, 2.69], [3.5, 6.5, 9.95], [6.0, 7.28, 2.41]], "O": [[0.65, 8.49, 6.06], [8.04, 10.58, 6.74], [7.39, 10.76, 4.08], [6.47, 8.01, 7.36], [4.17, 8.39, 9.86], [0.98, 4.7, 1.63], [8.83, 5.57, 4.61], [10.88, 3.06, 4.37], [1.59, 2.42, 6.77], [6.36, 2.66, 8.26], [1.54, 9.93, 10.6], [9.98, 10.57, 10.68], [4.48, 0.31, 3.11], [2.52, 6.87, 0.82], [0.18, 10.7, 8.01], [1.22, 1.36, 1.59], [9.23, 5.76, 1.72], [5.95, 2.66, 3.23], [10.52, 7.57, 10.87], [2.33, 10.51, 4.79], [8.84, 8.27, 5.2], [10.65, 0.38, 5.24], [9.36, 0.7, 2.06], [9.54, 8.37, 8.0], [1.25, 2.01, 9.86], [1.87, 9.81, 2.32], [2.88, 2.73, 3.59], [3.14, 10.83, 7.87], [5.74, 7.91, 4.24], [1.61, 7.29, 9.06], [2.59, 4.67, 10.31], [4.85, 8.68, 1.68], [3.61, 7.5, 6.8], [10.23, 9.22, 2.83], [0.33, 6.66, 3.51], [5.13, 10.25, 5.77], [7.74, 2.27, 5.35], [5.81, 5.16, 5.74], [8.25, 5.3, 7.64], [8.33, 0.6, 9.12], [4.55, 2.05, 5.94], [9.51, 2.73, 10.66], [7.36, 8.52, 10.29], [2.94, 7.77, 3.87], [9.73, 2.65, 7.76], [3.75, 2.29, 9.1], [4.1, 11.03, 0.22], [7.79, 5.28, 10.46], [3.35, 5.19, 3.95], [5.04, 5.42, 9.26], [7.77, 8.01, 2.03], [0.02, 5.61, 6.44], [5.77, 10.49, 8.76], [8.63, 3.35, 2.9], [4.01, 3.0, 0.89], [0.14, 4.71, 9.21], [2.7, 4.87, 6.97], [6.15, 5.29, 2.42], [6.85, 10.92, 0.99], [6.62, 2.64, 0.32]]}}, "density": {"method": "The volume that VASP's r²SCAN+rVV10 gave after the learned potential's quench.", "known_error": "It was 4% from the measured density (root mean square) in 45 oxide glasses and dense films.", "g_per_cm3": 6.67}, "thermal_conductivity": {"method": "Calculated by the harmonic theory of Allen and Feldman, in r²SCAN+rVV10 without spin, by our plane-wave PAW DFT code. That relaxed the cell's atoms again at its volume, to 0.003 eV/Å, and found its force constants by perturbation theory, at 500 eV and Γ. They were interpolated to 4×4×4 wavevectors, with the long-ranged forces of the Born charges. A mode's diffusivity sums its couplings to the others by the heat flux, and we gave that sum's delta function a Gaussian's standard deviation of 0.99 meV, which is four spacings of the lower half of the modes. The modes have Bose–Einstein statistics, and the structure is frozen at every temperature. Anharmonicity, the long free paths of sound waves, any electrons' heat and a film's interfaces are left out.", "known_error": "It usually reads low, and it failed its check on films. For about 55 bulk oxide glasses at room temperature, it gave a median 0.8 of the measured value, and 0.65 to 1.1 for eight in ten. About a quarter of those were measured as diffusivities, which we multiplied by our own heat capacities. For 19 oxide and nitride films the median was 0.8 too, but that range was 0.5 to 1.6, and it predicted the changes between one laboratory's films no better than assuming none. In–Zn and In–Ga–Zn oxides read 0.45 to 0.75, and no oxide of Hf or Zr could be checked. Other temperatures are nearly unchecked, and the cold values can be much lower still, as Si₃N₄'s was at 100 K.", "at_300_k_w_per_m_k": 0.76, "along_x_y_and_z_at_300_k_w_per_m_k": [0.756, 0.801, 0.725], "by_temperature_w_per_m_k": {"100 K": 0.435, "150 K": 0.567, "200 K": 0.657, "250 K": 0.718, "300 K": 0.76, "400 K": 0.811, "500 K": 0.838, "600 K": 0.853}}, "dielectric_response": {"method": "Perturbation theory in r²SCAN+rVV10 by our DFT code, on a shifted 2×2×2 mesh, with the ions' part from the harmonic modes at Γ. One soft mode can dominate that part in a cell.", "known_error": "These weren't themselves checked against measurements. In 356 oxide cells both constants were a median 2% above those of a method in VASP, whose static constant erred by about 25% against measured oxides. That one was 1.6 to 1.8 times too high for five of nine films with much La or Zr, and only 0.4 to 0.6 of the four highest measured constants, those of Nb₂O₅, SrTa₂O₆, LaLuO₃ and a bismuth borate.", "electronic_dielectric_constant": 4.47, "static_dielectric_constant": 15.5, "mean_born_charges_e": {"In": 3.23, "Mg": 2.11, "O": -2.15}}, "notes_on_the_results": {"remarks": ["2 of the 6 melts showed Bragg peaks at first, and ended amorphous only when cooled again, faster."]}, "run_times": ["r²SCAN+rVV10 relaxation, perturbation theory with a field and Allen–Feldman sums in our DFT code (101 atoms): 701 s on 16 vCPUs (AMD EPYC)."]}